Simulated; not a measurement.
{"formula": "CsRe3Se4Br2", "space_group": "P2_1/c", "property": "refractive index and optical absorption", "method": {"name": "r²SCAN+rVV10 by independent particles, moved to HSE06's gap, without excitons, local fields, phonons or spin–orbit coupling", "program": "dft", "known_error": "In our tests on 54 crystals with direct gaps over 1.2 eV, it missed the refractive index measured below the gap by 3% on average, while Abbe numbers were about a quarter too high, and absorption near the edge was often only half the measured."}, "notes": ["If p, d or f levels of Re form a band edge, spin–orbit coupling mixes them, which can brighten a weak or forbidden transition, though not one that parity forbids, and can shrink the spread between polarisations.", "The onsets share the error of HSE06's gap. We have no test on such crystals, and in our tests on other compounds of early transition metals HSE06 was usually wider than the measured gap, mostly an edge of absorption, by 0.4 to 1.0 eV.", "Coordinates of k are in the reciprocal axes of the conventional cell.", "The remaining notes are on the crystal's structure and ground state.", "The gap in r²SCAN+rVV10 is typically 20 to 30% too narrow, by our tests."], "caution": "Some of these results are doubtful; see the notes after them.", "structure": {"cell": {"a": 6.573, "b": 18.624, "c": 9.945, "beta": 115.35}, "sites": [["Cs", "4e", 0.042, 0.1892, 0.0477], ["Re", "4e", 0.1438, 0.58, 0.1115], ["Re", "4e", 0.174, 0.0609, 0.6541], ["Re", "4e", 0.2115, 0.0046, 0.4261], ["Se", "4e", 0.1045, 0.522, 0.3307], ["Se", "4e", 0.1785, 0.6288, 0.8844], ["Se", "4e", 0.237, 0.1383, 0.466], ["Se", "4e", 0.4835, 0.0149, 0.2966], ["Br", "4e", 0.3305, 0.695, 0.2549], ["Br", "4e", 0.4081, 0.147, 0.8636]], "relaxed_in": "r²SCAN+rVV10", "starting_structure": "a measured one from the Crystallography Open Database"}, "values": {"refractive_index_at_long_wavelengths": 2.71, "electronic_permittivity": 7.36, "refractive_index_at_589_nm": 3.02, "refractive_index_at_589_nm_by_polarisation": {"along b": 2.9, "nearly perpendicular to the ab plane": 2.95, "at 8° from a": 3.21}, "birefringence_at_long_wavelengths": 0.16, "birefringence_at_589_nm": 0.311, "abbe_number": null, "onset_of_direct_absorption_at_1_per_μm_eV": 2.41, "onset_above_band_gap_eV": 0.28, "onset_of_direct_absorption_at_10_per_μm_eV": 2.91, "direct_absorption_at_589_nm_per_μm": 0, "efficiency_of_an_ideal_solar_cell_0.5_μm_thick_by_direct_absorption_percent": 12.9}, "ground_state": {"method": "r²SCAN+rVV10", "program": "dft", "energy_above_hull_meV_per_atom": 0, "magnetic_order": "none"}, "notes_on_the_results": {"notes": ["Every transition is moved up by 0.55 eV, which makes the least direct gap 2.32 eV, as in HSE06. The band gap in HSE06 is 2.13 eV, and without phonons nothing is absorbed between the two.", "The transition across r²SCAN+rVV10's least direct gap, at a point near k = (0.45, 0.08, −0.49), is weak: its Kane energy 2|p|²/m is 0.03 eV, as a mean over polarisations. Several states lie at each end, and the Kane energy is summed over those at one end. The first transition at that point whose mean Kane energy is 1 eV or more lies 0.63 eV higher.", "Some polarisation reaches 1 per μm at 2.35 eV, and at 2.62 eV all of them do, a spread of 0.27 eV. The first polarisation lies at 3° from a and the last along b, 90° apart.", "Up to 9 eV, the mean ε₂, smoothed by 0.1 eV, has peaks of 11 at 3.8 eV and 10 at 5.7 eV.", "The mean index rises by 0.4046 from 656 to 486 nm, for an Abbe number of 5.0, which doesn't count, since the crystal absorbs at or near those wavelengths.", "Sunlight (AM1.5G) offers 12.0 mA/cm² above the band gap of 2.13 eV, of which a film 500 nm thick on a mirror, with no reflection at its front, absorbs 7.7 by direct transitions. With only the radiative loss of a perfect absorber with that gap, a film's efficiency would be 12.9%.", "Spin–orbit coupling, which is left out, narrows the least direct gap by 0.11 eV, and may move the onsets by as much."]}, "run_times": {"this_property": ["HSE06 single point with band energies (40 atoms, 6 k-points, bands at 8 k-points): 69 s on 32 vCPUs (Intel Xeon).", "r²SCAN+rVV10 single point with independent-particle optics (40 atoms, 18 k-points, 519 bands, k·p interpolation between the k-points): 2.9 min on 16 vCPUs (Intel Xeon).", "r²SCAN+rVV10 single point with independent-particle optics (40 atoms, 18 k-points, 1 k-point for the optics, 132 empty bands): 1.7 min on 16 vCPUs (Intel Xeon).", "Together these used 1.9 vCPU-hours."]}}